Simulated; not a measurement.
{"case": "Zn in place of Ge or Si at the interface of Si₀.₇₅Ge₀.₂₅ on Si(110)", "method": "The results below are calculated by density functional theory, and not measured. Each follows the name of its functional. The learned potential PET-MAD relaxed 240 starting structures. From its lowest and displacements of the best, r²SCAN in our DFT code (PAW, 500 eV, Gaussian smearing of 0.1 eV) relaxed 29 to 0.02 eV/Å on a shifted 3×3 k-mesh, and gave the listed sites' values on 7×7. The cell keeps the clean superlattice's size. HSE06, also in our DFT code, ran on the whole cell at r²SCAN's structures. Its value is its difference from r²SCAN on 3×3, added to r²SCAN's. Taking that on 2×2 instead moves the energies and shifts that are given by up to 0.01 eV. For 4 of HSE06's sites our DFT code warned that a state with a gap or unpaired electrons might lie lower, which wasn't pursued. Band edges are the bulk crystal's in the same functional, placed in the cell by the potential at its atoms. For the lower density, only each region's lowest site, and any undistorted rival of a distorted one, were relaxed again by r²SCAN in a wider cell, with spin where they had it and values on 3×4. The meshes leave a change of under about 0.03 eV between the densities unresolved. A site has spin only where a moment is given. Nothing has spin–orbit coupling.", "check_against_measurements": "Eight partition energies, of B, P and As between Si or Ge and SiGe and of Be and Zn at junctions on GaAs and InP, were compared with values worked out from measured concentrations, after scaling to the measured alloy where that differed. r²SCAN had the preferred side right in all eight and missed them by 0.05 eV (root mean square), and HSE06 by 0.07 eV, against 0.12 eV for guessing no preference. Arsenic was tested only against Ge, and the values on Si are means over two ordered alloys, of which that with 25% Ge gave P no preference. No measurement tested the segregation energies to the interface itself, the shifts, the offsets, any interstitial, any other dopant or host, or any other sort of junction.", "numerical_checks": "In 13 cases at such junctions, r²SCAN single points in VASP came within 0.02 eV of our DFT code's for one segregation energy each and any shift, and a finer k-mesh moved those by up to 0.02 eV. A longer search found no lower site for that energy. In eight more, with Li, Na, Cu, Br, Tl, Pb, Sc and Cd, r²SCAN in VASP came within 0.03 eV.", "limits": "This is one ordered interface at 0 K, with one dopant atom in each cell. It has no steps, dislocations, vacancies, clusters or second phases, which can dominate a real sample, and nothing tests whether so much of the dopant would dissolve.", "interface": "Calculated figures here are r²SCAN's, unless another method is named. The cell is a coherent (110) superlattice of 27 Å of Si and 27 Å of Si₀.₇₅Ge₀.₂₅, in the diamond structure, at r²SCAN's lattice constant of Si (a = 5.444 Å). The Si₀.₇₅Ge₀.₂₅ is compressed by 0.9% in the plane. The Si₀.₇₅Ge₀.₂₅ is an ordered stand-in for the random alloy, in which every atom has one Ge and three Si neighbours. The atoms and the period were relaxed in r²SCAN from the ideal lattice's sites. No intermixed or stepped interface was tried, and there are no dislocations.", "definitions": "The segregation energy is that of the cell with Zn on the lowest site found at the interface, less that with it on the lowest found in one side's interior, both in place of Ge or Si. It is negative where the dopant prefers the interface, which reaches from about 5.0 Å under the boundary to 3.9 Å over it. The boundary is the height at which Si, below, meets Si₀.₇₅Ge₀.₂₅. The energies in sites count from that lowest site at the interface. Every cell is neutral and has one dopant, so in an interior too the dopants form a sheet. Its carriers can pass to the other side, 1 to 2 nm away, so that reference isn't a bulk crystal's at a set Fermi level. The shift is the rise that the dopant gives to the bands of Si₀.₇₅Ge₀.₂₅ against those of Si, from the electrostatic potential at each side's deep atoms, followed along its slope to the boundary. Only one of the cell's two interfaces is doped. An offset is the edge of Si₀.₇₅Ge₀.₂₅ less that of Si. Zn was also tried as an interstitial, with DFT only where the potential put that near the lowest. Sites that replace different atoms are compared at the chemical potentials that the crystals Si and Si₃Ge set.", "warnings": ["The alloy is one ordered arrangement. In r²SCAN two such alloys on Si departed from a steady trend with Ge by about 0.1 eV in the conduction offset and 0.06 eV in donors' energies, so smaller values needn't have a random alloy's sign."], "dopant_density_in_1e14_per_cm2": 1.19, "segregation_energy_eV": {"from the interior of Si": {"r2SCAN": -0.21, "HSE06": -0.27}, "from the interior of Si₀.₇₅Ge₀.₂₅": {"r2SCAN": 0.04, "HSE06": 0.04}}, "band_offset_shift_eV": {"r2SCAN": null, "HSE06": null}, "lowest_site_at_the_interface": {"relaxed_in": "r2SCAN", "place": "the second atomic layer of Si₀.₇₅Ge₀.₂₅", "sort": "in place of Si", "height_over_the_boundary_A": 2.9, "neighbours": "3 Si at 2.34 to 2.38 Å and 1 Ge at 2.44 Å", "replaces_atom": 123}, "partition_energy_eV": {"inside Si₀.₇₅Ge₀.₂₅ less inside Si": {"r2SCAN": -0.24, "HSE06": -0.31}}, "band_offsets_eV": {"r2SCAN": {"clean": {"valence": 0.18, "conduction": -0.09}}, "HSE06": {"clean": {"valence": 0.2, "conduction": -0.09}}}, "at_a_lower_density_in_r2SCAN": {"dopant_density_in_1e14_per_cm2": 0.6, "segregation_energy_eV": {"from the interior of Si": -0.22, "from the interior of Si₀.₇₅Ge₀.₂₅": 0.04}, "band_offset_shift_eV": null, "neighbours_at_the_interface": "3 Si at 2.34 to 2.36 Å and 1 Ge at 2.42 Å"}, "sites": [{"relaxed_in": "r2SCAN", "place": "the interior of Si", "sort": "in place of Si", "height_over_the_boundary_A": -14.4, "neighbours": "4 Si at 2.36 to 2.40 Å", "replaces_atom": 49, "counts_as_the_interface": false, "energy_eV": {"r2SCAN": 0.21, "HSE06": 0.27}}, {"relaxed_in": "r2SCAN", "place": "the fifth atomic layer of Si", "sort": "in place of Si", "height_over_the_boundary_A": -8.7, "neighbours": "4 Si at 2.35 to 2.40 Å", "replaces_atom": 73, "counts_as_the_interface": false, "energy_eV": {"r2SCAN": 0.21}}, {"relaxed_in": "r2SCAN", "place": "the third atomic layer of Si", "sort": "in place of Si", "height_over_the_boundary_A": -4.8, "neighbours": "4 Si at 2.36 to 2.39 Å", "replaces_atom": 93, "counts_as_the_interface": true, "energy_eV": {"r2SCAN": 0.2}, "band_offset_shift_eV": {"r2SCAN": null}}, {"relaxed_in": "r2SCAN", "place": "the first atomic layer of Si", "sort": "in place of Si", "height_over_the_boundary_A": -1.0, "neighbours": "3 Si at 2.35 to 2.39 Å and 1 Ge at 2.40 Å", "replaces_atom": 105, "counts_as_the_interface": true, "energy_eV": {"r2SCAN": 0.08}, "band_offset_shift_eV": {"r2SCAN": null}}, {"relaxed_in": "r2SCAN", "place": "the first atomic layer of Si₀.₇₅Ge₀.₂₅", "sort": "in place of Si", "height_over_the_boundary_A": 1.0, "neighbours": "3 Si at 2.34 to 2.38 Å and 1 Ge at 2.45 Å", "replaces_atom": 115, "counts_as_the_interface": true, "energy_eV": {"r2SCAN": 0.03}, "band_offset_shift_eV": {"r2SCAN": null}}, {"relaxed_in": "r2SCAN", "place": "the second atomic layer of Si₀.₇₅Ge₀.₂₅", "sort": "in place of Si", "height_over_the_boundary_A": 2.8, "neighbours": "3 Si at 2.33 to 2.39 Å and 1 Ge at 2.39 Å", "replaces_atom": 121, "counts_as_the_interface": true, "energy_eV": {"r2SCAN": 0.01, "HSE06": 0.03}, "band_offset_shift_eV": {"r2SCAN": null, "HSE06": null}}, {"relaxed_in": "r2SCAN", "place": "the second atomic layer of Si₀.₇₅Ge₀.₂₅", "sort": "in place of Si", "height_over_the_boundary_A": 2.9, "neighbours": "3 Si at 2.34 to 2.38 Å and 1 Ge at 2.44 Å", "replaces_atom": 123, "counts_as_the_interface": true, "energy_eV": {"r2SCAN": 0.0, "HSE06": 0.0}, "band_offset_shift_eV": {"r2SCAN": null, "HSE06": null}}, {"relaxed_in": "r2SCAN", "place": "the second atomic layer of Si₀.₇₅Ge₀.₂₅", "sort": "in place of Ge", "height_over_the_boundary_A": 3.0, "neighbours": "3 Si at 2.33 to 2.39 Å and 1 Ge at 2.40 Å", "replaces_atom": 125, "counts_as_the_interface": true, "energy_eV": {"r2SCAN": 0.05}, "band_offset_shift_eV": {"r2SCAN": null}}, {"relaxed_in": "r2SCAN", "place": "the interior of Si₀.₇₅Ge₀.₂₅", "sort": "in place of Ge", "height_over_the_boundary_A": 12.6, "neighbours": "3 Si at 2.33 to 2.38 Å and 1 Ge at 2.41 Å", "replaces_atom": 167, "counts_as_the_interface": false, "energy_eV": {"r2SCAN": 0.02}}, {"relaxed_in": "r2SCAN", "place": "the interior of Si₀.₇₅Ge₀.₂₅", "sort": "in place of Si", "height_over_the_boundary_A": 12.7, "neighbours": "3 Si at 2.34 to 2.37 Å and 1 Ge at 2.44 Å", "replaces_atom": 163, "counts_as_the_interface": false, "energy_eV": {"r2SCAN": -0.04, "HSE06": -0.04}}], "change_in_an_electrons_potential_energy": {"about": "In r²SCAN, with the dopant on that lowest site: the median over the other atoms in slices of 4 Å, against the deep atoms of Si.", "height_over_the_boundary_A": [-25, -21, -17, -13, -10, -6, -2, 2, 6, 10, 14, 18, 21, 25], "eV": [-0.03, -0.03, -0.01, 0.0, 0.02, 0.05, 0.09, 0.11, 0.08, 0.02, -0.03, -0.04, -0.04, -0.04]}, "why_null": ["For r²SCAN's shift, HSE06's shift, the lower density's shift and a shift in sites: the doped cell has a partly filled band or bent bands, so that the shift depends on where it's read."], "structures": {"about": "Cartesian positions in Å, both relaxed in r²SCAN. The doped one has the lowest site at the interface, and began from PET-MAD's relaxed structure. Atoms count from 1.", "cell": [[9.4299, 0.0, 0.0], [3.1433, 8.8906, 0.0], [0.0, 0.0, 54.2579]], "boundary_z": 26.69, "clean": ["Si -0.015 0.019 0.723", "Si 6.272 4.464 0.723", "Si 7.082 6.674 0.694", "Si 0.796 2.229 0.694", "Si 7.061 -0.008 0.693", "Si 3.918 4.437 0.693", "Si 3.150 2.212 0.707", "Si 9.436 6.657 0.707", "Si 3.925 7.783 2.631", "Si 7.069 3.338 2.630", "Si 6.284 7.782 2.619", "Si 9.428 3.337 2.619", "Si 6.284 1.113 2.619", "Si 3.141 5.558 2.619", "Si 3.930 1.110 2.634", "Si 10.217 5.555 2.634", "Si 3.139 2.227 4.552", "Si 9.427 6.672 4.551", "Si 7.069 6.668 4.545", "Si 0.782 2.223 4.546", "Si 7.073 0.002 4.546", "Si 3.929 4.448 4.546", "Si 0.000 0.000 4.557", "Si 6.286 4.445 4.557", "Si 3.926 1.113 6.475", "Si 10.213 5.559 6.475", "Si 6.285 7.780 6.472", "Si 9.428 3.336 6.473", "Si 3.928 7.780 6.479", "Si 7.071 3.335 6.480", "Si 6.285 1.113 6.472", "Si 3.141 5.558 6.472", "Si -0.002 0.001 8.402", "Si 6.284 4.447 8.402", "Si 7.071 6.669 8.398", "Si 0.784 2.224 8.399", "Si 7.070 0.001 8.398", "Si 3.926 4.446 8.398", "Si 3.141 2.224 8.400", "Si 9.428 6.669 8.401", "Si 3.927 7.781 10.326", "Si 7.070 3.336 10.326", "Si 6.285 7.781 10.324", "Si 9.428 3.336 10.324", "Si 6.285 1.113 10.324", "Si 3.142 5.558 10.324", "Si 3.928 1.112 10.325", "Si 10.214 5.558 10.325", "Si 3.141 2.223 12.250", "Si 9.428 6.669 12.249", "Si 7.070 6.669 12.249", "Si 0.784 2.224 12.249", "Si 7.070 0.001 12.249", "Si 3.927 4.446 12.249", "Si -0.002 0.001 12.250", "Si 6.284 4.446 12.251", "Si 3.927 1.113 14.175", "Si 10.214 5.558 14.175", "Si 6.285 7.781 14.175", "Si 9.428 3.335 14.175", "Si 3.928 7.780 14.174", "Si 7.071 3.335 14.174", "Si 6.285 1.112 14.175", "Si 3.142 5.558 14.175", "Si -0.001 0.001 16.098", "Si 6.285 4.446 16.099", "Si 7.071 6.669 16.100", "Si 0.784 2.223 16.100", "Si 7.071 0.001 16.101", "Si 3.927 4.447 16.100", "Si 3.142 2.224 16.099", "Si 9.428 6.669 16.100", "Si 3.928 7.780 18.023", "Si 7.071 3.335 18.023", "Si 6.285 7.780 18.025", "Si 9.429 3.335 18.026", "Si 6.285 1.112 18.026", "Si 3.142 5.557 18.027", "Si 3.927 1.113 18.024", "Si 10.214 5.557 18.024", "Si 3.142 2.222 19.949", "Si 9.429 6.668 19.949", "Si 7.071 6.670 19.952", "Si 0.785 2.224 19.952", "Si 7.071 0.000 19.952", "Si 3.929 4.445 19.952", "Si -0.001 0.002 19.945", "Si 6.285 4.447 19.945", "Si 3.930 1.110 21.873", "Si 10.217 5.555 21.873", "Si 6.284 7.779 21.879", "Si 9.427 3.334 21.879", "Si 3.926 7.782 21.868", "Si 7.070 3.336 21.867", "Si 6.287 1.113 21.878", "Si 3.144 5.558 21.877", "Si 0.000 -0.002 23.793", "Si 6.287 4.443 23.793", "Si 7.073 6.667 23.804", "Si 0.787 2.222 23.804", "Si 7.071 0.000 23.804", "Si 3.929 4.446 23.805", "Si 3.141 2.227 23.791", "Si 9.427 6.672 23.791", "Si 3.941 7.763 25.700", "Si 7.084 3.317 25.700", "Si 6.295 7.789 25.729", "Si 9.438 3.343 25.729", "Si 6.274 1.107 25.730", "Si 3.131 5.552 25.730", "Si 3.920 1.123 25.716", "Si 10.207 5.568 25.717", "Si 3.149 2.214 27.658", "Si 9.435 6.659 27.658", "Si 7.085 6.703 27.667", "Si 0.799 2.258 27.667", "Si 7.035 -0.001 27.667", "Si 3.892 4.444 27.667", "Ge -0.014 0.020 27.631", "Ge 6.273 4.465 27.631", "Si 3.937 1.100 29.586", "Si 10.224 5.545 29.586", "Si 6.313 7.774 29.617", "Si 9.456 3.328 29.617", "Ge 3.931 7.776 29.623", "Ge 7.075 3.331 29.623", "Si 6.283 1.084 29.617", "Si 3.139 5.530 29.617", "Si -0.003 0.005 31.581", "Si 6.283 4.451 31.580", "Si 7.046 6.670 31.565", "Si 0.760 2.225 31.566", "Si 7.080 0.026 31.566", "Si 3.936 4.472 31.566", "Ge 3.138 2.232 31.533", "Ge 9.424 6.676 31.532", "Si 3.937 7.769 33.492", "Si 7.080 3.324 33.492", "Si 6.283 7.753 33.515", "Si 9.427 3.308 33.515", "Si 6.313 1.106 33.515", "Si 3.169 5.551 33.515", "Ge 3.934 1.104 33.529", "Ge 10.220 5.550 33.529", "Si 3.139 2.230 35.480", "Si 9.425 6.675 35.481", "Si 7.078 6.693 35.465", "Si 0.792 2.247 35.465", "Si 7.047 0.003 35.465", "Si 3.904 4.448 35.465", "Ge -0.004 0.006 35.440", "Ge 6.283 4.451 35.440", "Si 3.936 1.102 37.393", "Si 10.223 5.547 37.392", "Si 6.312 7.774 37.415", "Si 9.456 3.329 37.414", "Ge 3.933 7.771 37.436", "Ge 7.078 3.326 37.435", "Si 6.283 1.085 37.415", "Si 3.140 5.530 37.415", "Si -0.006 0.008 39.385", "Si 6.281 4.453 39.384", "Si 7.047 6.672 39.365", "Si 0.760 2.227 39.365", "Si 7.077 0.024 39.365", "Si 3.934 4.470 39.365", "Ge 3.139 2.228 39.342", "Ge 9.425 6.673 39.341", "Si 3.935 7.770 41.296", "Si 7.079 3.325 41.295", "Si 6.282 7.753 41.316", "Si 9.426 3.308 41.316", "Si 6.312 1.106 41.315", "Si 3.169 5.552 41.315", "Ge 3.934 1.104 41.338", "Ge 10.220 5.550 41.338", "Si 3.136 2.231 43.287", "Si 9.423 6.676 43.287", "Si 7.076 6.692 43.266", "Si 0.789 2.247 43.266", "Si 7.046 0.004 43.266", "Si 3.903 4.450 43.265", "Ge -0.005 0.005 43.245", "Ge 6.281 4.450 43.244", "Si 3.934 1.103 45.199", "Si 10.221 5.549 45.199", "Si 6.313 7.775 45.215", "Si 9.456 3.330 45.215", "Ge 3.934 7.772 45.240", "Ge 7.077 3.327 45.240", "Si 6.281 1.086 45.216", "Si 3.138 5.531 45.215", "Si -0.008 0.010 47.188", "Si 6.279 4.455 47.188", "Si 7.047 6.672 47.166", "Si 0.760 2.227 47.166", "Si 7.076 0.025 47.165", "Si 3.932 4.470 47.165", "Ge 3.139 2.228 47.151", "Ge 9.426 6.673 47.151", "Si 3.932 7.773 49.100", "Si 7.076 3.328 49.100", "Si 6.279 7.753 49.114", "Si 9.423 3.308 49.114", "Si 6.313 1.108 49.114", "Si 3.170 5.553 49.114", "Ge 3.935 1.102 49.148", "Ge 10.222 5.549 49.149", "Si 3.134 2.234 51.095", "Si 9.420 6.680 51.095", "Si 7.074 6.695 51.063", "Si 0.788 2.250 51.063", "Si 7.045 0.005 51.064", "Si 3.902 4.451 51.064", "Ge -0.003 0.003 51.057", "Ge 6.283 4.449 51.057", "Si 3.921 1.121 53.023", "Si 10.208 5.566 53.023", "Si 6.323 7.781 53.014", "Si 9.467 3.336 53.014", "Ge 3.941 7.761 53.052", "Ge 7.085 3.316 53.051", "Si 6.271 1.078 53.013", "Si 3.128 5.523 53.013"], "doped": ["Si 0.000 0.032 0.705", "Si 6.286 4.477 0.705", "Si 7.096 6.687 0.676", "Si 0.809 2.242 0.676", "Si 7.076 0.005 0.676", "Si 3.932 4.450 0.676", "Si 3.163 2.226 0.690", "Si 9.449 6.672 0.690", "Si 3.942 7.797 2.611", "Si 7.085 3.352 2.611", "Si 6.300 7.796 2.600", "Si 9.443 3.351 2.600", "Si 6.300 1.128 2.600", "Si 3.156 5.573 2.600", "Si 3.946 1.123 2.614", "Si 10.232 5.569 2.614", "Si 3.158 2.242 4.530", "Si 9.444 6.687 4.530", "Si 7.087 6.684 4.525", "Si 0.801 2.238 4.525", "Si 7.090 0.018 4.525", "Si 3.947 4.463 4.525", "Si 0.017 0.016 4.536", "Si 6.304 4.461 4.536", "Si 3.947 1.130 6.452", "Si 10.234 5.575 6.452", "Si 6.305 7.798 6.450", "Si 9.448 3.352 6.450", "Si 3.948 7.796 6.457", "Si 7.092 3.351 6.457", "Si 6.305 1.129 6.450", "Si 3.161 5.575 6.450", "Si 0.020 0.019 8.378", "Si 6.307 4.465 8.378", "Si 7.094 6.687 8.373", "Si 0.807 2.241 8.374", "Si 7.093 0.018 8.374", "Si 3.950 4.464 8.374", "Si 3.164 2.241 8.376", "Si 9.451 6.687 8.376", "Si 3.953 7.799 10.300", "Si 7.096 3.353 10.300", "Si 6.310 7.799 10.297", "Si 9.454 3.354 10.299", "Si 6.310 1.131 10.299", "Si 3.167 5.576 10.298", "Si 3.953 1.131 10.299", "Si 10.240 5.576 10.299", "Si 3.171 2.244 12.223", "Si 9.457 6.689 12.222", "Si 7.100 6.688 12.219", "Si 0.813 2.243 12.222", "Si 7.100 0.020 12.222", "Si 3.957 4.466 12.222", "Si 0.027 0.021 12.223", "Si 6.314 4.466 12.223", "Si 3.960 1.133 14.146", "Si 10.247 5.578 14.145", "Si 6.317 7.801 14.142", "Si 9.461 3.356 14.147", "Si 3.960 7.801 14.146", "Si 7.104 3.355 14.145", "Si 6.317 1.133 14.146", "Si 3.174 5.579 14.146", "Si 0.033 0.023 16.069", "Si 6.320 4.467 16.068", "Si 7.106 6.690 16.064", "Si 0.820 2.245 16.071", "Si 7.106 0.022 16.070", "Si 3.963 4.467 16.070", "Si 3.177 2.246 16.069", "Si 9.463 6.690 16.069", "Si 3.964 7.802 17.991", "Si 7.108 3.355 17.991", "Si 6.321 7.803 17.985", "Si 9.465 3.357 17.996", "Si 6.321 1.134 17.995", "Si 3.179 5.580 17.994", "Si 3.964 1.134 17.992", "Si 10.252 5.579 17.992", "Si 3.180 2.247 19.917", "Si 9.466 6.691 19.915", "Si 7.109 6.690 19.904", "Si 0.823 2.246 19.921", "Si 7.107 0.023 19.920", "Si 3.966 4.469 19.918", "Si 0.034 0.025 19.914", "Si 6.323 4.469 19.912", "Si 3.966 1.133 21.839", "Si 10.255 5.578 21.838", "Si 6.321 7.802 21.822", "Si 9.466 3.357 21.847", "Si 3.964 7.805 21.836", "Si 7.110 3.356 21.835", "Si 6.323 1.135 21.846", "Si 3.182 5.582 21.844", "Si 0.038 0.024 23.763", "Si 6.328 4.467 23.759", "Si 7.109 6.693 23.738", "Si 0.823 2.246 23.776", "Si 7.110 0.020 23.772", "Si 3.972 4.467 23.767", "Si 3.179 2.252 23.758", "Si 9.463 6.693 23.755", "Si 3.985 7.792 25.671", "Si 7.116 3.340 25.672", "Si 6.343 7.803 25.661", "Si 9.470 3.367 25.703", "Si 6.313 1.129 25.699", "Si 3.175 5.584 25.686", "Si 3.957 1.145 25.683", "Si 10.257 5.587 25.674", "Si 3.187 2.250 27.624", "Si 9.463 6.672 27.605", "Si 7.117 6.764 27.602", "Si 0.831 2.276 27.643", "Si 7.063 0.015 27.644", "Si 3.922 4.491 27.636", "Ge 0.036 0.026 27.623", "Ge 6.307 4.511 27.601", "Si 3.955 1.143 29.539", "Si 10.211 5.573 29.561", "Zn 6.395 7.758 29.595", "Si 9.476 3.340 29.594", "Ge 3.956 7.787 29.635", "Ge 7.090 3.374 29.601", "Si 6.295 1.107 29.590", "Si 3.147 5.547 29.602", "Si -0.014 0.004 31.568", "Si 6.288 4.451 31.585", "Si 6.994 6.683 31.596", "Si 0.761 2.227 31.546", "Si 7.058 0.035 31.552", "Si 3.938 4.481 31.554", "Ge 3.144 2.222 31.503", "Ge 9.390 6.687 31.513", "Si 3.931 7.777 33.488", "Si 7.075 3.311 33.491", "Si 6.281 7.740 33.545", "Si 9.422 3.312 33.497", "Si 6.300 1.100 33.513", "Si 3.164 5.559 33.504", "Ge 3.923 1.100 33.514", "Ge 10.212 5.556 33.514", "Si 3.132 2.231 35.467", "Si 9.417 6.673 35.473", "Si 7.070 6.695 35.493", "Si 0.786 2.252 35.451", "Si 7.039 0.000 35.461", "Si 3.897 4.450 35.455", "Ge -0.014 0.011 35.435", "Ge 6.277 4.454 35.431", "Si 3.927 1.105 37.385", "Si 10.217 5.548 37.385", "Si 6.305 7.778 37.431", "Si 9.448 3.332 37.402", "Ge 3.928 7.776 37.430", "Ge 7.069 3.327 37.428", "Si 6.273 1.087 37.407", "Si 3.133 5.534 37.405", "Si -0.013 0.011 39.377", "Si 6.275 4.456 39.377", "Si 7.042 6.674 39.373", "Si 0.754 2.229 39.355", "Si 7.070 0.028 39.358", "Si 3.929 4.475 39.356", "Ge 3.132 2.235 39.333", "Ge 9.420 6.678 39.334", "Si 3.931 7.776 41.288", "Si 7.074 3.329 41.287", "Si 6.278 7.759 41.316", "Si 9.421 3.313 41.304", "Si 6.307 1.111 41.307", "Si 3.166 5.558 41.306", "Ge 3.929 1.109 41.328", "Ge 10.218 5.553 41.329", "Si 3.135 2.238 43.277", "Si 9.422 6.682 43.277", "Si 7.076 6.699 43.262", "Si 0.788 2.254 43.255", "Si 7.044 0.010 43.256", "Si 3.902 4.455 43.256", "Ge -0.008 0.014 43.236", "Ge 6.280 4.458 43.236", "Si 3.935 1.112 45.189", "Si 10.223 5.556 45.189", "Si 6.313 7.784 45.209", "Si 9.457 3.338 45.204", "Ge 3.935 7.779 45.229", "Ge 7.079 3.333 45.229", "Si 6.282 1.093 45.205", "Si 3.139 5.539 45.205", "Si -0.003 0.018 47.176", "Si 6.284 4.463 47.176", "Si 7.050 6.681 47.156", "Si 0.764 2.236 47.153", "Si 7.080 0.034 47.154", "Si 3.937 4.480 47.154", "Ge 3.142 2.239 47.139", "Ge 9.429 6.684 47.139", "Si 3.938 7.784 49.088", "Si 7.082 3.339 49.087", "Si 6.285 7.763 49.103", "Si 9.428 3.318 49.101", "Si 6.319 1.119 49.101", "Si 3.176 5.565 49.101", "Ge 3.941 1.112 49.134", "Ge 10.228 5.557 49.134", "Si 3.143 2.245 51.080", "Si 9.430 6.691 51.080", "Si 7.084 6.706 51.050", "Si 0.798 2.261 51.049", "Si 7.053 0.016 51.049", "Si 3.910 4.462 51.049", "Ge 0.005 0.016 51.043", "Ge 6.291 4.461 51.043", "Si 3.932 1.133 53.007", "Si 10.219 5.579 53.007", "Si 6.334 7.794 52.998", "Si 9.477 3.349 52.997", "Ge 3.953 7.773 53.034", "Ge 7.096 3.327 53.034", "Si 6.282 1.090 52.998", "Si 3.139 5.535 52.998"]}, "run_times": ["r²SCAN relaxation in our DFT code, 30 runs (224 to 225 atoms): 134 to 559 s each on 16 vCPUs (AMD EPYC, Intel Xeon).", "search of the dopant's sites with the learned potential PET-MAD (224 atoms): 639 s on 16 vCPUs (Intel Xeon).", "r²SCAN single point in our DFT code, 12 runs (2 to 224 atoms): 4 to 173 s each on 16 vCPUs (AMD EPYC, Intel Xeon).", "run in our DFT code that needed a larger machine, 10 runs (224 atoms): 346 to 662 s each on 16 vCPUs (AMD EPYC).", "r²SCAN single point in our DFT code, 25 runs (224 to 448 atoms): 257 to 694 s each on 32 vCPUs (AMD EPYC).", "HSE06 single point in our DFT code, 5 runs (224 atoms): 176 to 514 s each on 60 vCPUs (AMD EPYC, Intel Xeon).", "HSE06 single point in our DFT code, 5 runs (224 atoms): 109 to 201 s each on 32 vCPUs (AMD EPYC).", "r²SCAN relaxation in our DFT code, 4 runs (448 atoms): 118 to 372 s each on 32 vCPUs (AMD EPYC).", "r²SCAN band edges of a bulk crystal in our DFT code, 4 runs (2 to 8 atoms): 4 to 16 s each on 16 vCPUs (AMD EPYC).", "HSE06 band edges of a bulk crystal in our DFT code, 2 runs (2 to 8 atoms): 6 to 18 s each on 16 vCPUs (AMD EPYC)."]}